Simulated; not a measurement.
{"formula": "PtCuAu", "space_group": "Cmcm", "property": "relaxed structure and formation energy", "method": {"name": "r²SCAN", "program": "dft", "known_error": "On alloys and other crystals with few anions or none in our tests, it missed measured formation enthalpies by 0.05 eV per atom and volumes by 1.5% on average. Its competing phases and elements may have used any of our builds. Put on one zero, their energies agreed within 0.13 meV per atom in nine of ten, but about one magnetic run in fifty ended in another state."}, "notes": ["A learned potential took the relaxation's first steps, and DFT finished it. No distortion of lower symmetry was looked for, except any that an order of spins or orbitals brings, so the crystal may be unstable against one.", "The values with spin–orbit coupling rest on a further run, with no atom moved. All the others leave it out.", "The hull is built from a list of measured and predicted phases of these elements, in the same method. Most of those were relaxed by a learned potential and then loosely by DFT, which in a few left the potential's cell as it was.", "In our tests the cohesive energies of 22 transition metals missed by 0.4 eV per atom on average, and a compound carries its elements' errors in proportion.", "The states at the Fermi level are averaged over about 0.1 eV.", "The formation energy is relative to fcc Pt, fcc Cu and fcc Au.", "Our list of phases has no other structure of this formula, so none was compared."], "structure": {"cell": {"a": 3.754, "b": 11.889, "c": 4}, "sites": [["Pt", "4c", 0, 0.2467, 0.25], ["Cu", "4c", 0, 0.589, 0.25], ["Au", "4c", 0, 0.9208, 0.25]], "relaxed_in": "r²SCAN", "before_relaxation": {"source": "a calculated one from the Alexandria database", "space_group": "Cmcm", "cell": {"a": 3.81, "b": 12.004, "c": 4.037}, "sites": [["Pt", "4c", 0, 0.247, 0.25], ["Cu", "4c", 0, 0.5893, 0.25], ["Au", "4c", 0, 0.9204, 0.25]]}}, "values": {"formation_energy_eV_per_atom": -0.06, "energy_above_hull_meV_per_atom": 63, "cohesive_energy_eV_per_atom": 4.39, "band_gap_eV": 0.0, "states_at_fermi_level_per_eV_per_atom": 0.42, "unenhanced_sommerfeld_coefficient_mJ_per_K2_per_mol_of_atoms": 1.0, "density_g_per_cm3": 16.95, "volume_Å3_per_atom": 14.88, "magnetic_order": "none", "formation_energy_with_spin_orbit_eV_per_atom": -0.059, "band_gap_with_spin_orbit_eV": 0.0, "states_at_fermi_level_with_spin_orbit_per_eV_per_atom": 0.47, "dimensions_of_bonding": 3, "is_polar": false, "nearest_neighbours_Å": {"Pt–Cu": 2.65, "Cu–Au": 2.74}, "neighbours": {"Pt": "4 Cu (2 at 2.65 and 2 at 2.80 Å), 4 Pt at 2.74 Å and 4 Au (2 at 2.79 and 2 at 2.82 Å) [cuboctahedron]", "Cu": "4 Pt (2 at 2.65 and 2 at 2.80 Å), 6 Au (2 at 2.74 and 4 at 2.75 Å) and 2 Cu at 2.91 Å [cuboctahedron]", "Au": "6 Cu (2 at 2.74 and 4 at 2.75 Å), 2 Au at 2.75 Å and 4 Pt (2 at 2.79 and 2 at 2.82 Å) [cuboctahedron]"}, "lowest_mixture_of_other_formulas": [{"formula": "PtCu", "space_group": "R-3m", "share_of_atoms": 0.667, "formation_energy_eV_per_atom": -0.184, "structure_is_from": "the Materials Project"}, {"formula": "Au", "share_of_atoms": 0.333}], "energy_above_that_mixture_meV_per_atom": 63}, "notes_on_the_results": {"notes": ["No lower state came from starting with parallel spins."]}, "run_times": {"relaxation_and_ground_state": ["The learned potential PET-MAD, first guess at the structure, which DFT may not use (6 atoms): 11 s on 4 vCPUs (AMD EPYC).", "r²SCAN single point, 5 runs (6 atoms): from 9 s (400 k-points, light settings) to 25 s (400 k-points, spin-polarised, light settings) on 4 vCPUs (Intel Xeon), summing to 79 s.", "r²SCAN relaxation (6 atoms, 400 k-points, 5 steps): 31 s on 4 vCPUs (Intel Xeon).", "r²SCAN single point with band energies (6 atoms, 480 k-points, bands at 375 k-points): 13 s on 16 vCPUs (Intel Xeon).", "r²SCAN single point with density of states (6 atoms, 288 k-points, 2,304-point k-mesh for the density of states): 21 s on 4 vCPUs (Intel Xeon).", "r²SCAN+SOC single point with density of states (6 atoms, 288 k-points, 2,304-point k-mesh for the density of states): 13 s on 16 vCPUs (AMD EPYC).", "Together these used 16 vCPU-minutes."]}}